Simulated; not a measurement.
{"formula": "CoTeSe2", "space_group": "P2_1/m", "property": "lattice thermal conductivity", "of": {"temperature_K": 600}, "method": {"name": "the phonons' Boltzmann equation with three-phonon, four-phonon and isotope scattering but none by electrons, and wave-like tunnelling between branches, on forces from r²SCAN+rVV10", "program": "The DFT code, phono3py 4.13 and FourPhonon 1.3, with our own scripts for the force constants", "known_error": "In our tests near 300 K, some in PBEsol, crystals that were too anharmonic for this method or had imaginary modes came out at 0.3 to 4 times the measured value."}, "notes": ["The crystal is taken as perfectly ordered, and any mixing of its elements on one kind of site, as in a solid solution, would usually lower the conductivity, and greatly if their masses differ widely.", "An element's sites are numbered in the order in which the structure lists them.", "The supercells' electrons are smeared by 0.2 eV, which weakens any anomaly that comes from the Fermi surface.", "Wavevectors q are in the reciprocal axes of the conventional cell.", "The values leave out spin–orbit coupling."], "caution": "Some of these results are doubtful; see the notes after them.", "structure": {"cell": {"a": 5.817, "b": 3.625, "c": 8.685, "beta": 97.08}, "sites": [["Co", "2e", 0.238, 0.25, 0.0088], ["Te", "2e", 0.3583, 0.25, 0.564], ["Se", "2e", 0.6217, 0.25, 0.1324], ["Se", "2e", 0.8854, 0.25, 0.8454]], "relaxed_in": "r²SCAN+rVV10", "starting_structure": "a calculated one from the Alexandria database"}, "values": {"conductivity_W_per_m_K": null}, "ground_state": {"method": "r²SCAN+rVV10", "program": "dft", "energy_above_hull_meV_per_atom": 125, "magnetic_order": "none"}, "notes_on_the_results": {"notes": ["The conductivity isn't settled, since in displacements as large as thermal motion's at 600 K the cubic forces are 31.2% of the harmonic ones, and we trust force constants of the lattice at rest only up to 30%. The fitted force constants give no imaginary phonon.", "Its phonons' widths are on average 8.5% of their frequencies, where we trust this perturbation theory only up to 8%. Without four-phonon scattering, whose calculated rates are unsure once they are so high, the mean width would be 5.2%. The solution itself came to 0.80 W/(m K), as a mean over directions. That and the figures below may be far off, and count as no values. In our tests, crystals that were too anharmonic mostly came out at 0.4 to 0.9 times their measured conductivities, but CuI at 4 times. The force constants were fitted to the forces in 178 randomly displaced supercells, without the long-range forces of Born charges, which need a gap.", "By direction, the solution came to 0.71 W/(m K) along a, 1.37 along b and 0.32 along c, and its principal values are 0.30, 0.72 and 1.37. The lowest lies 6° from the normal to a and b. The lowest isn't settled, since much of it is tunnelling between modes, which this method overestimates across weakly bound layers or chains.", "In r²SCAN+rVV10 the crystal has no gap, or one of under 0.1 eV. Heat that electrons carry, which is most of a good metal's, is left out, and so is their scattering of phonons. In our test, InAs, InSb and black phosphorus, whose calculated gaps are under 0.1 eV, came within 13% of their measured conductivities. Cu, TiC and θ-TaN came within 15% of the lattice's part in published calculations that have that scattering, but W was 4 times as high. Al was about 2 to 3.5 times as high as published even without it. TiN, HfN, TaC and NbC, which were checked for their high values, were 4 to 9 times as high as published lattice parts.", "The heat capacity is 1.80 MJ/(m³ K). In displacements as large as classical thermal motion's, the cubic forces are 31% of the harmonic ones. The strongest bonds set that figure, which says little of a loosely held atom. Over all the modes, most of which carry little heat, the phonons' widths are on average 8.5% of their frequencies, and would be 5.2% without four-phonon scattering. Four-phonon collisions make 21% of the scattering of those that carry the heat.", "Half of the heat is carried by phonons below 48 cm⁻¹, and nine tenths below 142, in a spectrum that reaches 267 and whose widest gap runs from 202 to 223. Half is carried by free paths of over 2.4 nm, in modes that hold 3.7% of the heat capacity. Half is carried by phonons that are faster than 1.7 km/s, and half by those that live longer than 1.5 ps. These medians follow whichever modes still carry the heat, so more scattering can raise them.", "By frequency, in steps of 20 cm⁻¹ from zero, the shares of the heat are 20, 25, 10, 10, 11, 8, 5, 3 and 4%, with 4% above 180. By branch, counted from the lowest at each wavevector, the first 6 carry 12, 18, 19, 6, 7 and 6%, and the other 18 together 32%.", "These are the 8 modes with the largest shares of the heat on this mesh of 1,309 wavevectors, each with its number of equivalent wavevectors, its frequency, speed and lifetime, and their joint share: branch 3 at q = (0, 1/17, 0), ×2, 22 cm⁻¹, 4.0 km/s, 14 ps, 2.4%; branch 3 at q = (0, 0, 1/7), ×2, 14 cm⁻¹, 2.8 km/s, 25 ps, 2.1%; branch 1 at q = (0, 0, 1/7), ×2, 5 cm⁻¹, 2.0 km/s, 45 ps, 1.9%; branch 3 at q = (0, 1/17, 1/7), ×4, 25 cm⁻¹, 3.6 km/s, 8.0 ps, 1.8%; branch 2 at q = (1/11, 0, 0), ×2, 7 cm⁻¹, 1.8 km/s, 45 ps, 1.5%; branch 3 at q = (1/11, 0, 0), ×2, 18 cm⁻¹, 2.9 km/s, 16 ps, 1.4%; branch 3 at q = (1/11, 1/17, 0), ×4, 24 cm⁻¹, 3.3 km/s, 5.8 ps, 1.1%; branch 3 at q = (1/11, 1/17, 1/7), ×4, 25 cm⁻¹, 3.1 km/s, 6.5 ps, 1.0%. The modes nearest Γ also stand for the longer waves that the mesh misses, so their shares, and those of the lowest frequencies, depend on the mesh. The four-phonon rates are sampled at random, so the lifetime and share of a mode that is scattered mostly that way can be far off.", "It would be 30% higher without four-phonon scattering, the same with one isotope of each element, and 4% lower by relaxation times, which treat every collision as resisting the flow. Tunnelling between modes gives 20% of it, or 0.16 W/(m K), which is left out of the shares of the heat above. Our own correction for the longest sound waves, which phono3py's mesh samples poorly, gives 7% of the conductivity. In grains of 100 nm, whose walls scatter every phonon, it is 0.73 W/(m K), or 91% as much. That includes 0.16 W/(m K) of tunnelling, which was calculated again with the walls' scattering added to the modes' widths. Of the heat in those grains, tunnelling aside, half is carried below 58 cm⁻¹ and nine tenths below 146, and the lowest three branches carry 44%. Tunnelling isn't calculated again for the mean values without four-phonon scattering and with one isotope of each element, but is held at 0.16 W/(m K).", "By the fitted force constants, the lowest optical mode at Γ is 42 cm⁻¹, moving the atoms mostly along a, with 63% of its kinetic energy on Te, 26% on Se (14% on Se2 and 13% on Se1) and 11% on Co; and the lowest mode of the waves that double the cell, at q = (0, 0, 1/2), is 16 cm⁻¹, with 61% of its kinetic energy on Se (31% on Se1 and 30% on Se2), 23% on Co and 16% on Te. Under 40 cm⁻¹ the fit can be off by tens of cm⁻¹, and can hide a weak instability. A mode can be low because its atoms are heavy, so these shares needn't show which atom is held most loosely.", "At 600 K its phonons are strongly damped. Heat then also shifts their frequencies, which is left out, and can change the value by a third or more.", "In its harmonic spectrum, by frozen waves, a mode at Γ or on the zone's boundary is too soft, beside the calculation's noise, to be sure of its frequency or that it's real.", "The remaining notes are on the crystal's structure and ground state.", "The crystal's relaxation began in space group P-1 with 8 atoms in the primitive cell, and ended within 0.03 Å of the higher symmetry of space group P2_1/m."]}, "run_times": {"this_property": ["Drawing of randomly displaced supercells: 3 s on 4 vCPUs (AMD EPYC).", "r²SCAN+rVV10 single point, 182 runs: from 12 s (24 atoms, 36 k-points) to 2.0 min (40 atoms, 3×3×3 k-mesh) on 16 vCPUs, summing to 1.7 h.", "phono3py and FourPhonon, phonon Boltzmann transport with three-phonon scattering and randomly sampled four-phonon processes, after a fit of force constants to given forces (8 atoms, 1,309 three-phonon q-points): 4.9 min on 16 vCPUs (AMD EPYC).", "Together these used 29 vCPU-hours."]}}